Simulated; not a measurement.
{"material": "amorphous SiO₂/largely crystalline HfO₂ with an oxide layer of 50% Eu and 50% Zr", "family": "dipole layers between amorphous silica and largely crystalline hafnia", "design": {"dopant": "Zr", "codopant": "Eu", "share": 50}, "added_cations_1e14_per_cm2": {"Eu": 3.63, "Zr": 3.63}, "method": "Learned potentials made this structure. NEP89 quenched the two films, and PET-MAD relaxed them, and then, with every mass set to 25 u, melted the middle of the stack at 5000 K, held it at 3200 K for 4.5 ps, cooled it to 1400 K in 9 ps and then to 100 K, and relaxed it. r²SCAN in VASP at 420 eV (PAW, Γ point, dipole correction) then relaxed it for up to 12 steps, towards 0.12 eV/Å. Atoms tagged 0 stayed where the potentials put them, and those tagged 2 moved as one body. A threshold shift is the vacuum step of a blank, which is the same stack with a layer of HfO₂, less this stack's. The learned potential is poor for open 4f shells, so it melted Y in place of Eu, and only the DFT relaxation tells the two apart. There Eu is trivalent, with its 4f electrons held in the core, so their levels are left out of the gap. Our DFT code has no PAW file of Eu, Gd or Yb with 4f in the core, so VASP calculated these cells. The undoped ones are our DFT code's.", "check_against_measurements": "This method missed its check: for six elements, differences between mean shifts were 0.32 V off, where 0.25 was allowed and predicting no change gives 0.44. That supports a large change's direction, and not its size. The other quantities are unchecked. No measured shift was compared for Eu. No measured shift was compared for Zr.", "limits": "There is no silicon channel, gate metal or fixed charge, and the layer was put at the interface by hand. The potentials have no explicit long-range electrostatics. PET-MAD's energies favour large dipoles more than r²SCAN's do, so it probably exaggerates differences between layers. The slab's free faces can set its gap. The melt's height is fixed by an assumed volume for each oxide, which the added thickness mostly repeats.", "note": "This is one small glass. Its step scatters from glass to glass by 0.6 to 1.2 V, depending on the layer, so only the mean of many is a prediction. A state's shares are of its weight inside VASP's PAW spheres, and another division would give other shares.", "zero_of_the_shifts": "The blank only adds HfO₂ to HfO₂, which should shift nothing, yet its vacuum step lies 0.26 ± 0.05 V from that of the stack with no layer, for an unknown cause. So the zero of these shifts is unsure by about that much, and those from the blank were mostly more negative than the measured ones.", "threshold_shift_of_all_cells_V": {"mean": -0.274, "standard_error": 0.07, "cells": 127, "mean_from_the_stack_with_no_layer": -0.013}, "r2SCAN": {"vacuum_step_hafnia_less_silica_eV": -0.067, "slab_gap_eV": 3.974, "highest_filled_state_shares": {"O": 0.92, "Si": 0.0, "Hf": 0.08, "Eu": 0.0, "Zr": 0.0}, "lowest_empty_state_shares": {"O": 0.1, "Si": 0.01, "Hf": 0.05, "Eu": 0.04, "Zr": 0.8}, "threshold_shift_V": -1.573, "largest_force_left_eV_per_angstrom": 0.096, "dopants": {"Eu": {"effective_coordination_number": 4.8, "oxygen_bond_angstrom": 2.287, "share_of_its_oxygens_on_Si": 0.38, "share_of_its_oxygens_on_Hf": 0.44}, "Zr": {"effective_coordination_number": 4.7, "oxygen_bond_angstrom": 2.037, "share_of_its_oxygens_on_Si": 0.24, "share_of_its_oxygens_on_Hf": 0.59}}, "Si_O_Si_bridges": 44, "oxygens_on_one_Si": 8, "O_O_bonds": 0}, "HSE06_on_that_structure": {"slab_gap_eV": 5.078}, "structure_from_the_learned_potentials": {"cell_angstrom": [10.5, 10.5, 29.0], "elements": "O O Si O Si O Si O O O O Si O Si O O Si O O O O O O Si O O O O Si O O O Si Si Si O O Si O O Si O Si O O Si Si O O Si O Si Si O Si Si O O O O O O O O O O O Si O O Si Si O O Hf Hf O O O Hf Hf O O O O Hf Hf O Hf O Hf Hf O O O O O O O Hf Hf O O O O O O O O O Hf Hf O O O Hf Hf O O Hf O Hf O O O O Hf O Hf Hf O Hf Hf O O O O O Hf O Hf O O O Eu O O O O Eu O O Zr Eu O Zr O Eu Zr O O O O O Zr O", "tags": "0000110011101101010100000011000010000101101100111010111101000110010010101112212211121221222121112122111121111221121212222122211122211222121212211111111111111111111111", "positions_angstrom": [[2.664, 7.051, 7.459], [5.564, 3.476, 7.931], [6.219, 0.589, 6.961], [2.446, 10.055, 8.871], [6.098, 3.236, 11.373], [5.569, 0.023, 10.229], [6.163, 3.412, 6.43], [1.375, 8.033, 5.426], [3.547, 9.809, 11.871], [6.722, 6.587, 10.008], [9.433, 8.641, 11.585], [8.824, 4.387, 7.248], [5.013, 5.731, 11.975], [8.716, 4.311, 12.676], [7.292, 1.156, 8.073], [0.54, 6.715, 12.099], [5.41, 6.345, 5.937], [4.094, 7.051, 9.875], [6.736, 7.254, 5.627], [0.117, 10.426, 10.027], [0.376, 8.959, 7.678], [8.032, 5.595, 7.928], [9.531, 3.603, 8.488], [0.558, 3.048, 8.51], [3.46, 4.846, 8.509], [6.916, 9.828, 6.226], [8.863, 2.898, 13.53], [6.989, 2.1, 10.613], [0.179, 8.973, 6.079], [4.008, 6.889, 5.242], [3.392, 2.081, 8.531], [5.607, 4.732, 5.613], [0.917, 3.449, 11.583], [7.649, 8.38, 6.418], [3.836, 6.4, 8.386], [9.908, 4.815, 6.108], [5.872, 1.86, 5.964], [9.347, 10.158, 11.011], [5.21, 6.528, 7.535], [1.102, 8.098, 10.084], [9.885, 1.651, 13.287], [7.77, 8.082, 8.028], [5.412, 6.84, 10.891], [9.336, 6.738, 9.817], [9.162, 8.438, 5.78], [3.307, 0.58, 7.908], [7.946, 6.786, 8.979], [9.158, 0.663, 12.22], [0.758, 2.14, 12.546], [0.934, 4.253, 6.002], [2.236, 4.193, 12.176], [4.21, 3.451, 8.794], [6.941, 0.788, 9.691], [9.996, 4.229, 11.63], [0.992, 9.429, 9.094], [5.125, 9.833, 11.65], [0.987, 2.714, 5.38], [4.857, 3.549, 10.316], [1.383, 4.032, 7.531], [1.86, 5.415, 5.369], [4.829, 0.07, 7.657], [1.148, 3.048, 10.01], [8.069, 10.214, 10.062], [2.594, 0.757, 6.453], [7.766, 3.491, 6.449], [7.301, 4.26, 11.825], [0.278, 0.039, 5.573], [2.464, 6.873, 5.839], [5.92, 10.372, 12.979], [0.528, 1.597, 7.762], [10.288, 7.434, 10.898], [1.073, 1.298, 6.232], [7.285, 8.777, 17.791], [1.851, 8.463, 18.953], [8.646, 5.133, 19.625], [2.426, 8.777, 23.337], [0.956, 8.78, 21.943], [2.274, 3.241, 20.176], [8.927, 8.788, 21.736], [2.428, 1.776, 23.336], [8.547, 8.643, 19.531], [0.167, 1.845, 18.321], [10.009, 5.179, 18.09], [1.281, 0.029, 23.757], [10.26, 0.848, 14.612], [2.428, 5.274, 23.334], [10.344, 3.527, 22.221], [10.098, 3.569, 20.162], [7.681, 5.279, 23.321], [3.726, 7.026, 23.707], [5.09, 7.028, 22.231], [3.818, 2.007, 19.615], [3.724, 0.027, 23.712], [7.736, 3.412, 19.323], [9.975, 7.067, 20.023], [5.539, 7.172, 15.909], [8.927, 1.778, 21.739], [5.579, 5.091, 18.049], [0.959, 5.276, 21.938], [5.088, 0.028, 22.233], [3.775, 5.232, 19.481], [6.388, 10.474, 15.694], [4.923, 0.141, 20.096], [10.065, 10.416, 20.073], [3.673, 8.782, 21.751], [9.891, 8.742, 17.973], [1.803, 5.622, 19.195], [4.9, 3.626, 20.159], [8.586, 8.51, 14.849], [6.203, 8.779, 21.937], [5.092, 3.527, 22.23], [1.05, 3.688, 18.746], [3.663, 6.608, 17.719], [6.205, 1.776, 21.944], [8.132, 1.033, 17.625], [10.346, 7.028, 22.219], [3.658, 9.01, 19.634], [8.978, 7.031, 23.689], [6.535, 0.026, 23.755], [7.68, 8.779, 23.322], [8.931, 5.28, 21.736], [5.799, 7.2, 17.945], [1.28, 3.528, 23.757], [8.976, 0.031, 23.699], [3.677, 1.775, 21.75], [1.206, 6.865, 16.157], [0.662, 6.96, 18.189], [3.384, 8.826, 15.282], [7.682, 1.777, 23.327], [10.342, 0.031, 22.224], [3.725, 3.523, 23.706], [6.304, 0.118, 18.131], [8.815, 1.74, 19.471], [6.205, 5.279, 21.936], [6.536, 3.531, 23.752], [1.283, 7.025, 23.752], [4.687, 7.09, 19.999], [8.975, 3.529, 23.692], [3.33, 6.873, 15.765], [3.677, 5.274, 21.75], [4.886, 3.658, 16.883], [0.959, 1.779, 21.942], [6.537, 7.03, 23.75], [7.533, 0.002, 19.779], [2.463, 7.973, 12.17], [8.854, 5.615, 13.594], [1.171, 8.912, 13.619], [0.958, 10.179, 16.519], [5.252, 2.896, 12.757], [6.45, 8.63, 14.579], [2.609, 0.362, 19.248], [3.917, 4.715, 15.306], [0.865, 10.331, 18.53], [9.084, 10.215, 16.15], [5.602, 8.221, 11.739], [5.398, 1.366, 14.422], [3.12, 3.556, 17.924], [10.224, 7.185, 14.223], [2.043, 10.225, 14.869], [3.484, 1.187, 14.732], [7.455, 6.796, 19.311], [3.083, 6.517, 13.677], [4.826, 9.061, 18.048], [6.018, 2.849, 15.496], [3.831, 4.677, 13.232], [5.101, 1.808, 17.94]]}, "structure_after_r2SCAN": {"cell_angstrom": [10.5, 10.5, 29.0], "elements": "O O Si O Si O Si O O O O Si O Si O O Si O O O O O O Si O O O O Si O O O Si Si Si O O Si O O Si O Si O O Si Si O O Si O Si Si O Si Si O O O O O O O O O O O Si O O Si Si O O Hf Hf O O O Hf Hf O O O O Hf Hf O Hf O Hf Hf O O O O O O O Hf Hf O O O O O O O O O Hf Hf O O O Hf Hf O O Hf O Hf O O O O Hf O Hf Hf O Hf Hf O O O O O Hf O Hf O O O Eu O O O O Eu O O Zr Eu O Zr O Eu Zr O O O O O Zr O", "tags": "0000110011101101010100000011000010000101101100111010111101000110010010101112212211121221222121112122111121111221121212222122211122211222121212211111111111111111111111", "positions_angstrom": [[2.664, 7.051, 7.459], [5.564, 3.476, 7.931], [6.219, 0.589, 6.961], [2.446, 10.055, 8.871], [6.15, 3.295, 11.29], [5.522, 0.101, 10.112], [6.163, 3.412, 6.43], [1.375, 8.033, 5.426], [3.451, 10.086, 11.773], [6.75, 6.728, 10.038], [9.412, 8.573, 11.507], [8.824, 4.387, 7.248], [5.081, 5.82, 11.967], [8.735, 4.35, 12.543], [7.292, 1.156, 8.073], [0.604, 6.696, 12.025], [5.41, 6.345, 5.937], [4.093, 7.08, 9.849], [6.736, 7.254, 5.627], [0.08, 10.417, 10.004], [0.376, 8.959, 7.678], [8.032, 5.595, 7.928], [9.531, 3.603, 8.488], [0.558, 3.048, 8.51], [3.46, 4.846, 8.509], [6.916, 9.828, 6.226], [8.824, 2.912, 13.359], [7.02, 2.121, 10.571], [0.179, 8.973, 6.079], [4.008, 6.889, 5.242], [3.392, 2.081, 8.531], [5.607, 4.732, 5.613], [0.956, 3.453, 11.525], [7.649, 8.38, 6.418], [3.836, 6.4, 8.386], [9.908, 4.815, 6.108], [5.872, 1.86, 5.964], [9.32, 10.107, 10.991], [5.21, 6.528, 7.535], [1.121, 8.1, 10.031], [9.867, 1.678, 13.175], [7.77, 8.082, 8.028], [5.403, 6.937, 10.879], [9.383, 6.7, 9.753], [9.162, 8.438, 5.78], [3.307, 0.58, 7.908], [7.964, 6.793, 8.98], [9.132, 0.602, 12.207], [0.741, 2.115, 12.42], [0.934, 4.253, 6.002], [2.283, 4.149, 12.115], [4.21, 3.451, 8.794], [6.946, 0.8, 9.672], [10.045, 4.251, 11.539], [0.989, 9.441, 9.086], [5.017, 10.021, 11.548], [0.987, 2.714, 5.38], [4.877, 3.594, 10.285], [1.383, 4.032, 7.531], [1.86, 5.415, 5.369], [4.829, 0.07, 7.657], [1.199, 3.038, 9.968], [8.019, 10.184, 10.069], [2.594, 0.757, 6.453], [7.766, 3.491, 6.449], [7.355, 4.34, 11.641], [0.278, 0.039, 5.573], [2.464, 6.873, 5.839], [5.897, 10.578, 12.79], [0.528, 1.597, 7.762], [10.334, 7.398, 10.84], [1.073, 1.298, 6.232], [7.266, 8.999, 17.551], [1.814, 8.666, 18.707], [8.64, 5.334, 19.28], [2.403, 8.993, 22.976], [0.933, 8.996, 21.582], [2.225, 3.44, 19.839], [8.904, 9.004, 21.375], [2.405, 1.991, 22.975], [8.543, 8.862, 19.243], [0.147, 2.039, 17.963], [10.001, 5.409, 17.752], [1.258, 0.244, 23.397], [10.302, 0.976, 14.528], [2.404, 5.489, 22.973], [10.321, 3.742, 21.86], [10.082, 3.78, 19.8], [7.658, 5.494, 22.96], [3.702, 7.242, 23.346], [5.067, 7.243, 21.87], [3.754, 2.211, 19.295], [3.701, 0.242, 23.351], [7.725, 3.633, 18.982], [9.969, 7.278, 19.697], [5.488, 7.304, 15.692], [8.904, 1.993, 21.378], [5.555, 5.332, 17.809], [0.936, 5.492, 21.577], [5.065, 0.243, 21.873], [3.743, 5.444, 19.184], [6.443, 10.611, 15.46], [4.917, 0.328, 19.751], [10.04, 10.634, 19.736], [3.65, 8.997, 21.39], [9.878, 8.956, 17.669], [1.782, 5.797, 18.861], [4.858, 3.814, 19.808], [8.495, 8.587, 14.617], [6.18, 8.994, 21.577], [5.068, 3.742, 21.87], [1.029, 3.897, 18.396], [3.632, 6.849, 17.486], [6.182, 1.991, 21.583], [8.039, 1.271, 17.374], [10.323, 7.244, 21.859], [3.63, 9.206, 19.304], [8.955, 7.246, 23.328], [6.511, 0.241, 23.395], [7.657, 8.995, 22.962], [8.908, 5.495, 21.375], [5.787, 7.402, 17.709], [1.257, 3.743, 23.397], [8.953, 0.246, 23.338], [3.654, 1.99, 21.389], [1.248, 7.057, 15.933], [0.665, 7.171, 17.934], [3.437, 8.89, 14.663], [7.659, 1.992, 22.966], [10.319, 0.246, 21.863], [3.702, 3.739, 23.346], [6.257, 0.303, 17.929], [8.803, 1.961, 19.144], [6.182, 5.494, 21.576], [6.512, 3.747, 23.391], [1.26, 7.241, 23.391], [4.696, 7.31, 19.687], [8.952, 3.745, 23.331], [3.349, 7.019, 15.522], [3.654, 5.489, 21.39], [4.94, 3.828, 16.705], [0.936, 1.994, 21.581], [6.513, 7.245, 23.39], [7.527, 0.206, 19.519], [2.536, 8.085, 12.131], [8.847, 5.632, 13.473], [1.057, 9.093, 13.364], [1.162, 10.235, 16.248], [5.318, 2.992, 12.668], [6.347, 8.722, 14.269], [2.606, 0.544, 18.948], [3.937, 4.879, 15.197], [0.87, 10.55, 18.208], [8.956, 10.314, 15.943], [5.413, 8.362, 11.7], [5.439, 1.518, 14.307], [3.118, 3.748, 17.631], [10.206, 7.268, 14.111], [2.057, 10.408, 14.54], [3.508, 1.384, 14.57], [7.472, 7.002, 19.0], [3.002, 6.472, 13.538], [4.797, 9.258, 17.72], [6.048, 3.083, 15.278], [3.869, 4.695, 13.168], [5.054, 1.965, 17.642]]}, "run_times": ["melt and quench of 2 cells with the learned potential PET-MAD, 64 runs (166 atoms): 3,130 to 5,239 s each on 4 vCPUs (AMD EPYC, Intel Xeon).", "r²SCAN relaxation in VASP, 128 runs (166 atoms): 823 to 12,157 s each on 16 vCPUs (AMD EPYC, Intel Xeon).", "HSE06 single point in VASP, 4 runs (166 atoms): 1,653 to 2,322 s each on 16 vCPUs (AMD EPYC, Intel Xeon)."]}